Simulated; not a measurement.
{"formula": "Zr6IrPd5", "space_group": "Immm", "property": "Mössbauer parameters", "of": {"nucleus": "193Ir"}, "method": {"name": "r²SCAN", "program": "dft", "known_error": "These runs use's own PAW data, which differ from the ground state's."}, "notes": ["Spin–orbit coupling is left out, which can move the gradients at and beside Ir. In our tests it moved some heavy elements' by next to nothing, and Bi's in Bi₂Se₃ by over half."], "structure": {"cell": {"a": 4.618, "b": 6.613, "c": 14.57}, "sites": [["Zr", "4g", 0, 0.2404, 0], ["Zr", "8l", 0, 0.2549, 0.3413], ["Ir", "2b", 0, 0.5, 0.5], ["Pd", "2c", 0.5, 0.5, 0], ["Pd", "4i", 0, 0, 0.1886], ["Pd", "4j", 0.5, 0, 0.3225]], "relaxed_in": "r²SCAN", "starting_structure": "a calculated one from the Alexandria database"}, "values": {"sites": {"Ir": {"isomer_shift_mm_per_s": 2.68, "quadrupole_splitting_mm_per_s": 0.52, "Vzz_1e21_V_per_m2": 3.35, "asymmetry": 0.31, "Vzz_axis": "along b"}}}, "ground_state": {"method": "r²SCAN", "program": "dft", "energy_above_hull_meV_per_atom": 85, "magnetic_order": "none"}, "notes_on_the_results": {"notes": ["The parameters are for atoms at rest. Velocities are for the γ ray of 73 keV. The splitting has the sign of eQVzz, for the ground level's tabulated quadrupole moment Q of +751 mb (Stone, IAEA, INDC(NDS)-0833, 2021).", "By Löwdin's projections in the DFT code, Ir's d orbitals hold 7.98 electrons, and dxy + dx²−y² − (dxz + dyz)/2 − dz² is −0.01, with z along the axis of Vzz. These counts move charge from anions to cations, so they compare only between sites with like neighbours, and to about 0.03 electron. A positive imbalance makes Vzz more positive, but uneven p orbitals, which aren't counted, often outweigh it.", "The isomer shift is against Ir metal, from the density at the nucleus by a straight line that is fitted to the measured shifts of 7 sites. So few sites make the known error itself unsure, and five of them are complex ions, which we calculated in salts of our own choice."]}, "run_times": {"this_property": ["r²SCAN single point with electric field gradients (12 atoms, 960 k-points): 92 s on 4 vCPUs (Intel Xeon).", "r²SCAN single point with electric field gradients on a coarser k-mesh as a check (12 atoms, 432 k-points): 31 s on 4 vCPUs (Intel Xeon).", "r²SCAN single point (12 atoms, 432 k-points): 23 s on 16 vCPUs (Intel Xeon).", "Together these used 14 vCPU-minutes."]}}